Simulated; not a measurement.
{"material": "amorphous SiO₂/largely crystalline HfO₂ with an oxide layer of 50% Dy and 50% Pr", "family": "dipole layers between amorphous silica and largely crystalline hafnia", "design": {"dopant": "Pr", "codopant": "Dy", "share": 50}, "added_cations_1e14_per_cm2": {"Dy": 3.63, "Pr": 3.63}, "method": "Learned potentials made this structure. NEP89 quenched the two films, and PET-MAD relaxed them, and then, with every mass set to 25 u, melted the middle of the stack at 5000 K, held it at 3200 K for 4.5 ps, cooled it to 1400 K in 9 ps and then to 100 K, and relaxed it. r²SCAN in our DFT code at 500 eV (PAW, Γ point, dipole correction) then relaxed it for up to 12 steps, towards 0.12 eV/Å. Atoms tagged 0 stayed where the potentials put them, and those tagged 2 moved as one body. The undoped stacks' and crystalline oxides' values were calculated beforehand in our DFT code, with the same PAW files. A threshold shift is the vacuum step of a blank, which is the same stack with a layer of HfO₂, less this stack's. The learned potential is poor for open 4f shells, so it melted Y in place of Dy, and only the DFT relaxation tells the two apart. There Dy is trivalent, with its 4f electrons held in the core, so their levels are left out of the gap. The learned potential is poor for open 4f shells, so it melted La in place of Pr, and only the DFT relaxation tells the two apart. There Pr is trivalent, with its 4f electrons held in the core, so their levels are left out of the gap.", "check_against_measurements": "This method missed its check: for six elements, differences between mean shifts were 0.32 V off, where 0.25 was allowed and predicting no change gives 0.44. That supports a large change's direction, and not its size. The other quantities are unchecked. Measured with Dy alone, in other stacks: about −0.25 V from a 1 nm cap, of which an unknown share reached the interface (Van Elshocht et al., Journal of Vacuum Science and Technology B 27, 209, 2009). No measured shift was compared for Pr.", "limits": "There is no silicon channel, gate metal or fixed charge, and the layer was put at the interface by hand. The potentials have no explicit long-range electrostatics. PET-MAD's energies favour large dipoles more than r²SCAN's do, so it probably exaggerates differences between layers. The slab's free faces can set its gap. The melt's height is fixed by an assumed volume for each oxide, which the added thickness mostly repeats.", "note": "This is one small glass. Its step scatters from glass to glass by 0.6 to 1.2 V, depending on the layer, so only the mean of many is a prediction. A state's shares are as our DFT code divides it among the atoms, and another division would give other shares.", "caution": "Some of these results are doubtful; see the notes after them.", "zero_of_the_shifts": "The blank only adds HfO₂ to HfO₂, which should shift nothing, yet its vacuum step lies 0.26 ± 0.05 V from that of the stack with no layer, for an unknown cause. So the zero of these shifts is unsure by about that much, and those from the blank were mostly more negative than the measured ones.", "threshold_shift_of_all_cells_V": {"mean": -0.549, "standard_error": 0.068, "cells": 128, "mean_from_the_stack_with_no_layer": -0.284}, "r2SCAN": {"vacuum_step_hafnia_less_silica_eV": 0.722, "slab_gap_eV": 2.967, "highest_filled_state_shares": {"O": 0.95, "Si": 0.0, "Hf": 0.04, "Dy": 0.0, "Pr": 0.0}, "lowest_empty_state_shares": {"O": 0.62, "Si": 0.36, "Hf": 0.0, "Dy": 0.02, "Pr": 0.0}, "threshold_shift_V": -2.087, "largest_force_left_eV_per_angstrom": 0.055, "dopants": {"Dy": {"effective_coordination_number": 4.74, "oxygen_bond_angstrom": 2.221, "share_of_its_oxygens_on_Si": 0.56, "share_of_its_oxygens_on_Hf": 0.44}, "Pr": {"effective_coordination_number": 5.36, "oxygen_bond_angstrom": 2.418, "share_of_its_oxygens_on_Si": 0.45, "share_of_its_oxygens_on_Hf": 0.6}}, "Si_O_Si_bridges": 38, "oxygens_on_one_Si": 19, "O_O_bonds": 0}, "structure_from_the_learned_potentials": {"cell_angstrom": [10.5, 10.5, 30.0], "elements": "O O O O O Si Si O Si Si Si Si O O O O O O Si O O O Si O Si Si O Si Si O O O O O O Si O O O O Si O O O O Si Si Si O O O Si Si Si O O O O O O O Si O O O Si O O Si Si O O Hf O O O Hf Hf O O O O Hf O O Hf O O Hf O Hf O O O Hf O O O O O Hf Hf O O O O O O O Hf O O O O O O O Hf Hf Hf Hf O O O O O Hf O O Hf Hf O O Hf Hf O O Hf Hf O Hf Hf O O O Dy O O O O Dy Pr Pr Dy O O O Dy O Pr O O O Pr", "tags": "00011101110100101100001110110011101000110001010010101100001001111000111112211211212111211122221112222112222221121112112221112222221211211211122111111111111111111111", "positions_angstrom": [[0.65, 7.372, 8.923], [7.923, 1.244, 9.152], [8.606, 9.774, 6.139], [9.748, 2.456, 13.0], [3.761, 10.154, 16.612], [7.392, 5.623, 10.229], [7.054, 9.508, 6.582], [5.985, 9.107, 11.856], [8.447, 2.789, 9.462], [4.333, 6.549, 14.281], [3.577, 5.791, 7.514], [3.391, 8.838, 15.816], [9.646, 9.429, 8.447], [1.666, 3.479, 5.587], [9.603, 8.546, 10.964], [0.365, 2.667, 7.685], [8.141, 6.26, 11.503], [3.649, 7.056, 11.334], [6.63, 6.561, 7.317], [2.725, 1.775, 7.209], [2.504, 6.864, 6.915], [7.392, 6.573, 8.762], [2.496, 4.646, 10.358], [1.89, 3.11, 10.222], [4.374, 1.896, 13.869], [6.426, 0.661, 8.889], [5.533, 0.586, 10.216], [9.865, 0.904, 12.638], [10.016, 9.482, 6.879], [9.395, 3.806, 5.814], [9.924, 2.434, 10.039], [5.806, 5.748, 10.429], [8.354, 9.923, 16.434], [0.58, 0.2, 6.696], [5.344, 0.98, 12.869], [1.262, 1.297, 7.698], [8.175, 3.65, 8.127], [7.003, 2.709, 5.888], [7.801, 3.977, 10.429], [3.824, 4.479, 11.275], [0.353, 3.848, 6.538], [1.536, 0.612, 9.127], [5.041, 6.431, 7.606], [4.604, 3.47, 13.758], [3.737, 4.37, 6.768], [4.703, 5.832, 11.556], [5.783, 1.675, 6.197], [3.136, 2.977, 6.203], [4.506, 5.526, 15.493], [4.432, 2.27, 5.47], [1.508, 5.614, 11.272], [7.929, 3.869, 6.541], [2.241, 6.826, 12.144], [0.913, 1.797, 10.229], [6.676, 9.743, 8.155], [6.801, 7.912, 6.412], [5.627, 1.62, 7.832], [6.175, 0.134, 5.756], [5.341, 6.129, 13.038], [0.434, 5.36, 7.155], [0.163, 8.031, 6.462], [10.137, 8.42, 9.556], [0.678, 0.813, 11.521], [1.884, 5.991, 18.625], [3.49, 10.123, 11.71], [0.928, 6.899, 7.368], [2.892, 5.455, 8.946], [7.207, 5.324, 6.43], [5.07, 10.387, 11.626], [8.031, 8.38, 16.032], [0.215, 4.475, 14.474], [1.422, 8.179, 12.264], [1.493, 0.219, 20.231], [1.544, 0.125, 22.517], [10.289, 8.23, 24.527], [7.126, 9.401, 20.051], [1.99, 9.968, 13.021], [3.292, 1.542, 23.0], [2.129, 9.193, 14.84], [8.425, 6.719, 18.931], [6.793, 0.172, 24.472], [0.24, 0.207, 13.819], [10.29, 6.79, 23.004], [4.78, 8.849, 19.368], [5.083, 1.656, 15.347], [8.568, 5.759, 17.108], [5.04, 7.905, 22.713], [10.062, 9.916, 19.216], [3.189, 7.557, 18.933], [6.521, 4.04, 20.402], [5.041, 9.378, 24.102], [8.552, 5.376, 22.518], [3.291, 0.172, 24.473], [8.538, 7.902, 22.716], [4.824, 5.137, 20.471], [3.342, 0.857, 20.854], [6.762, 6.593, 20.876], [6.787, 8.231, 24.53], [5.041, 2.656, 22.71], [6.792, 5.421, 24.472], [5.041, 4.127, 24.101], [1.482, 5.219, 20.42], [8.473, 0.134, 12.506], [10.294, 5.421, 24.477], [3.291, 5.423, 24.475], [3.292, 8.232, 24.528], [8.552, 0.125, 22.518], [1.543, 5.375, 22.518], [10.293, 0.17, 24.475], [5.837, 3.897, 15.399], [10.289, 4.877, 17.104], [8.542, 2.653, 22.715], [1.98, 8.982, 19.45], [3.192, 4.06, 20.284], [2.289, 3.22, 16.327], [1.54, 7.903, 22.717], [2.77, 6.352, 13.663], [6.566, 7.69, 19.135], [3.29, 6.792, 23.002], [6.789, 6.792, 23.004], [1.542, 9.377, 24.103], [4.473, 8.095, 14.79], [5.648, 3.346, 17.301], [1.74, 1.206, 18.517], [5.046, 0.129, 22.517], [10.293, 2.98, 24.524], [8.542, 9.376, 24.102], [6.79, 2.982, 24.526], [1.544, 2.653, 22.713], [1.544, 4.126, 24.102], [8.619, 0.267, 20.292], [3.294, 2.981, 24.527], [6.973, 7.668, 17.057], [6.724, 2.708, 18.951], [6.79, 1.543, 23.002], [10.33, 4.094, 20.149], [10.33, 1.312, 20.902], [8.545, 4.127, 24.102], [5.184, 0.062, 20.374], [6.791, 1.358, 20.867], [8.645, 5.329, 20.37], [10.293, 1.54, 23.001], [5.042, 5.378, 22.516], [10.289, 6.478, 20.933], [8.163, 4.201, 18.447], [0.968, 2.414, 14.733], [3.245, 6.643, 20.869], [7.383, 2.864, 14.458], [9.426, 7.52, 16.248], [5.199, 1.301, 18.833], [3.688, 1.715, 17.301], [1.77, 5.48, 16.151], [10.342, 2.763, 18.202], [8.786, 4.349, 13.639], [7.59, 8.486, 14.468], [10.392, 1.417, 16.29], [2.843, 7.707, 16.86], [7.858, 8.374, 12.332], [7.534, 5.177, 15.452], [7.268, 0.635, 14.692], [2.829, 1.36, 13.785], [8.328, 1.54, 18.748], [4.995, 6.321, 18.841], [0.228, 9.791, 17.06]]}, "structure_after_r2SCAN": {"cell_angstrom": [10.5, 10.5, 30.0], "elements": "O O O O O Si Si O Si Si Si Si O O O O O O Si O O O Si O Si Si O Si Si O O O O O O Si O O O O Si O O O O Si Si Si O O O Si Si Si O O O O O O O Si O O O Si O O Si Si O O Hf O O O Hf Hf O O O O Hf O O Hf O O Hf O Hf O O O Hf O O O O O Hf Hf O O O O O O O Hf O O O O O O O Hf Hf Hf Hf O O O O O Hf O O Hf Hf O O Hf Hf O O Hf Hf O Hf Hf O O O Dy O O O O Dy Pr Pr Dy O O O Dy O Pr O O O Pr", "tags": "00011101110100101100001110110011101000110001010010101100001001111000111112211211212111211122221112222112222221121112112221112222221211211211122111111111111111111111", "positions_angstrom": [[0.65, 7.372, 8.923], [7.923, 1.244, 9.152], [8.606, 9.774, 6.139], [9.89, 2.467, 12.938], [4.0, 10.099, 16.534], [7.453, 5.626, 10.219], [7.054, 9.508, 6.582], [6.079, 9.045, 11.688], [8.472, 2.783, 9.466], [4.447, 6.519, 14.234], [3.577, 5.791, 7.514], [3.541, 8.816, 15.74], [9.646, 9.429, 8.447], [1.666, 3.479, 5.587], [9.737, 8.673, 10.998], [0.365, 2.667, 7.685], [8.236, 6.33, 11.419], [3.715, 6.986, 11.301], [6.63, 6.561, 7.317], [2.725, 1.775, 7.209], [2.504, 6.864, 6.915], [7.392, 6.573, 8.762], [2.524, 4.626, 10.359], [1.9, 3.104, 10.198], [4.497, 1.857, 13.8], [6.426, 0.661, 8.889], [5.53, 0.611, 10.203], [9.936, 0.902, 12.646], [10.016, 9.482, 6.879], [9.395, 3.806, 5.814], [9.947, 2.396, 10.009], [5.869, 5.63, 10.411], [8.492, 9.905, 16.372], [0.58, 0.2, 6.696], [5.45, 0.857, 12.858], [1.262, 1.297, 7.698], [8.175, 3.65, 8.127], [7.003, 2.709, 5.888], [7.908, 3.996, 10.436], [3.864, 4.42, 11.241], [0.353, 3.848, 6.538], [1.536, 0.612, 9.127], [5.041, 6.431, 7.606], [4.784, 3.417, 13.634], [3.737, 4.37, 6.768], [4.764, 5.758, 11.531], [5.783, 1.675, 6.197], [3.136, 2.977, 6.203], [4.629, 5.491, 15.434], [4.432, 2.27, 5.47], [1.556, 5.589, 11.285], [7.929, 3.869, 6.541], [2.321, 6.792, 12.145], [0.937, 1.787, 10.238], [6.676, 9.743, 8.155], [6.801, 7.912, 6.412], [5.627, 1.62, 7.832], [6.175, 0.134, 5.756], [5.435, 6.084, 12.985], [0.434, 5.36, 7.155], [0.163, 8.031, 6.462], [10.193, 8.462, 9.574], [0.733, 0.789, 11.507], [2.028, 5.955, 18.484], [3.559, 10.048, 11.668], [0.928, 6.899, 7.368], [2.892, 5.455, 8.946], [7.207, 5.324, 6.43], [5.135, 10.32, 11.588], [8.166, 8.366, 15.958], [0.353, 4.493, 14.412], [1.516, 8.147, 12.281], [1.619, 0.175, 20.098], [1.675, 0.102, 22.376], [10.419, 8.207, 24.386], [7.249, 9.376, 19.924], [2.068, 9.961, 12.999], [3.422, 1.518, 22.859], [2.252, 9.237, 14.824], [8.566, 6.703, 18.801], [6.924, 0.148, 24.331], [0.32, 0.176, 13.796], [10.42, 6.767, 22.862], [4.905, 8.815, 19.263], [5.195, 1.636, 15.279], [8.727, 5.715, 17.022], [5.171, 7.881, 22.572], [10.181, 9.859, 19.108], [3.329, 7.531, 18.816], [6.621, 4.001, 20.286], [5.172, 9.355, 23.961], [8.682, 5.353, 22.376], [3.421, 0.149, 24.332], [8.668, 7.879, 22.574], [4.956, 5.111, 20.34], [3.468, 0.824, 20.685], [6.9, 6.564, 20.737], [6.918, 8.207, 24.389], [5.171, 2.633, 22.569], [6.923, 5.398, 24.331], [5.172, 4.104, 23.96], [1.621, 5.198, 20.291], [8.524, 0.166, 12.531], [10.424, 5.398, 24.336], [3.422, 5.4, 24.334], [3.422, 8.209, 24.387], [8.683, 0.101, 22.376], [1.674, 5.352, 22.377], [10.424, 0.147, 24.334], [5.982, 3.88, 15.318], [10.432, 4.824, 17.031], [8.672, 2.63, 22.574], [2.099, 8.956, 19.271], [3.326, 4.036, 20.142], [2.47, 3.195, 16.214], [1.671, 7.88, 22.576], [2.874, 6.31, 13.648], [6.692, 7.666, 19.018], [3.42, 6.769, 22.861], [6.919, 6.768, 22.862], [1.672, 9.354, 23.962], [4.587, 8.082, 14.671], [5.8, 3.324, 17.198], [1.831, 1.135, 18.345], [5.176, 0.106, 22.376], [10.424, 2.957, 24.383], [8.672, 9.353, 23.961], [6.92, 2.959, 24.385], [1.674, 2.63, 22.572], [1.674, 4.103, 23.961], [8.751, 0.223, 20.168], [3.424, 2.958, 24.386], [7.092, 7.656, 16.948], [6.863, 2.671, 18.858], [6.921, 1.52, 22.86], [10.475, 4.082, 20.05], [10.466, 1.296, 20.741], [8.675, 4.104, 23.961], [5.323, 0.031, 20.244], [6.929, 1.339, 20.724], [8.8, 5.326, 20.25], [10.423, 1.517, 22.86], [5.173, 5.354, 22.375], [10.425, 6.476, 20.782], [8.296, 4.176, 18.353], [1.098, 2.438, 14.673], [3.364, 6.626, 20.727], [7.544, 2.842, 14.406], [9.564, 7.514, 16.142], [5.357, 1.253, 18.692], [3.805, 1.662, 17.225], [1.935, 5.436, 16.104], [10.433, 2.716, 18.136], [8.926, 4.343, 13.593], [7.673, 8.508, 14.41], [10.486, 1.442, 16.167], [2.985, 7.66, 16.734], [7.946, 8.402, 12.306], [7.667, 5.161, 15.36], [7.343, 0.616, 14.711], [2.945, 1.347, 13.702], [8.469, 1.508, 18.62], [5.13, 6.294, 18.71], [0.352, 9.796, 16.945]]}, "notes_on_the_results": {"known_limit": "Where our DFT code holds a lanthanide's 4f shell in the core, it uses pslibrary's PAW files with an added f projector. That projector was set by agreement with VASP, so a repeat in VASP isn't wholly independent. "}, "run_times": ["melt and quench of 2 cells with the learned potential PET-MAD, 64 runs (164 atoms): 3,172 to 6,674 s each on 4 vCPUs (AMD EPYC, Intel Xeon).", "r²SCAN relaxation in our DFT code, 128 runs (164 atoms): 151 to 1,107 s each on 16 vCPUs (AMD EPYC, Intel Xeon).", "HSE06 single point in our DFT code, 4 runs (164 atoms): 592 to 872 s each on 16 vCPUs (AMD EPYC, Intel Xeon)."]}